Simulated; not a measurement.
{"formula": "Ba4BiSbO", "space_group": "Cmcm", "property": "Mössbauer parameters", "of": {"nucleus": "121Sb"}, "method": {"name": "r²SCAN+rVV10", "program": "dft", "known_error": "In our tests its isomer shifts missed 16 measured ones by 0.5 mm/s on average, and its quadrupole couplings missed 83 measured ones of various elements, three of them Sb's, by 10% in the median."}, "notes": ["The parameters are for atoms at rest. Velocities are for the γ ray of 37.13 keV. The coupling is eQVzz, for the ground level's tabulated quadrupole moment Q of −543 mb (Stone, IAEA, INDC(NDS)-0833, 2021).", "The isomer shift is against InSb, from the density at the nucleus by a straight line that is fitted to the measured shifts of 16 sites. In our tests that line put InSb itself at +0.47 mm/s, and not at zero. How well it ranks similar crystals hasn't been tested.", "Spin–orbit coupling is left out, which can move the gradients at and beside Bi and Sb. In our tests it moved some heavy elements' by next to nothing, and Bi's in Bi₂Se₃ by over half.", "The remaining notes are on the crystal's structure and ground state.", "The ground state's two gaps alone don't show whether spin–orbit coupling has inverted the bands.", "Without spin–orbit coupling, the gap in r²SCAN+rVV10 of a compound of Pb, Bi or Po can be far wider than the real one, as it is in PbTe and Bi₂Te₃.", "With spin–orbit coupling a gap in r²SCAN+rVV10 is usually too narrow, unless the bands are inverted, so it needn't be nearer the real one than the gap without."], "values": {"sites": {"Sb": {"isomer_shift_mm_per_s": 1.28, "quadrupole_coupling_mm_per_s": 2.07, "Vzz_1e21_V_per_m2": -4.73, "asymmetry": 0.76, "Vzz_axis": "along b (towards a neighbouring Ba)"}}}, "structure": {"cell": {"a": 7.437, "b": 18.436, "c": 7.442}, "sites": [["Ba", "4c", 0, 0.0743, 0.25], ["Ba", "4c", 0, 0.4157, 0.25], ["Ba", "8d", 0.25, 0.25, 0], ["Bi", "4c", 0, 0.6108, 0.25], ["Sb", "4c", 0, 0.8864, 0.25], ["O", "4c", 0, 0.2603, 0.25]], "relaxed_in": "r²SCAN+rVV10", "starting_structure": "a calculated one from the Alexandria database"}, "ground_state": {"method": "r²SCAN+rVV10", "program": "dft", "energy_above_hull_meV_per_atom": 7, "magnetic_order": "none"}, "notes_on_the_results": {"notes": ["By Löwdin's projections, Sb's valence shell holds 1.53 s and 4.02 p electrons, of which the p orbital along the axis of Vzz holds 1.35 electrons, and the two across it 1.33 each on average. These counts move charge from anions to cations, so they compare only between sites with like neighbours, and to about 0.03 electron. In our tests an imbalance of under 0.2 electron followed the gradient poorly. In a few test crystals an s electron was worth about −19 mm/s of shift, and a p electron +1.", "The remaining notes are on the crystal's structure and ground state.", "The crystal lies 7 meV per atom above another structure of this formula, one from OQMD in space group I4mm."]}, "run_times": {"this_property": ["r²SCAN+rVV10 single point with electric field gradients (14 atoms, 72 k-points): 40 s on 4 vCPUs (AMD EPYC).", "r²SCAN+rVV10 single point (14 atoms, 72 k-points): 41 s on 4 vCPUs (AMD EPYC).", "Together these used 5.4 vCPU-minutes."]}}